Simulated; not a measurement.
{"formula": "GaAlSb2", "space_group": "R3m", "property": "point defect", "of": {"defect": "Al on Ga's site"}, "method": {"name": "HSE06 supercell at one k-point, with the atoms held where r²SCAN+rVV10 left them after a search in PBEsol, and corrected for its size", "program": "VASP 6.6.1, with our DFT code for the band gap and the permittivities, and pydefect 0.10.1 for the correction", "known_error": "This sort of defect wasn't checked systematically, but donors' levels deeper than 0.1 eV were 0.3 eV from measured ones on average, and anion vacancies' 0.5 eV."}, "notes": ["Charges from +2 to −2 were calculated, in a supercell of 48 atoms whose images lie 11.5 Å apart. There, at one mean-value k-point, away from Γ, VASP relaxed 13 defect structures with PBEsol, and then, with r²SCAN+rVV10, the best at each charge that the defect held. A relaxation stops, often at its first step in the second functional, once it is predicted to gain under 4 meV more in the first or 8 meV in the second, and that gain is counted. One that runs out of steps may have up to 50 meV left. The size correction (after Kumagai and Oba) uses a static permittivity of 13.6 to 13.8 by axis.", "An electron that might trap itself beside it wasn't sought. Only the nearest neighbours are listed, so longer bonds may be left out.", "The remaining notes are on the crystal's structure and ground state.", "Without spin–orbit coupling, a narrow gap in r²SCAN+rVV10 of a compound of Sb, Te, Hg or Tl can be too wide as well as too narrow.", "With spin–orbit coupling a gap in r²SCAN+rVV10 is usually too narrow, so it needn't be nearer the real one than the gap without."], "values": {"host_band_gap_eV": 1.05, "stable_charges": [0], "transition_levels": []}, "structure": {"cell": {"a": 4.338, "c": 21.234}, "sites": [["Ga", "3a", 0, 0, 0], ["Al", "3a", 0, 0, 0.4997], ["Sb", "3a", 0, 0, 0.1246], ["Sb", "3a", 0, 0, 0.6253]], "relaxed_in": "r²SCAN+rVV10", "starting_structure": "a calculated one from the Materials Project"}, "ground_state": {"method": "r²SCAN+rVV10", "program": "our DFT code", "energy_above_hull_meV_per_atom": 3, "magnetic_order": "none"}, "notes_on_the_results": {"notes": ["VASP then ran HSE06 on one of the defect's structures and on the perfect cell, with the atoms held. Those are the states that were stable in r²SCAN or might become so, and the hybrid hasn't tested any other charge. The valence-band top is the perfect cell's highest level, moved by r²SCAN's step from its k-point to the true top, and the gap of 1.0 eV is HSE06's by our DFT code. These values leave out spin–orbit coupling, which narrows the ground state's gap by 0.21 eV.", "The defect is neutral at every Fermi level, with no level found in the gap. No positive state was found to be stable in the gap. No negative state was found to be stable in the gap.", "Counting from the valence-band top, the study from r²SCAN+rVV10's energies, in the same gap, has no level in the gap.", "At a charge of 0, it has 4 Sb at 2.66 Å, where Ga had 4 Sb at 2.65 Å."]}, "run_times": {"this_property": ["Our DFT code, r²SCAN single point, 2 runs (4 atoms): 5 s (108 k-points) and 8 s (392 k-points) on 4 vCPUs (AMD EPYC).", "Our DFT code, r²SCAN single point with band energies, 4 runs (4 atoms, 196 k-points): from 6 s (bands at 4 k-points) to 12 s (bands at 98 k-points) on 4 vCPUs, summing to 32 s.", "Our DFT code, HSE06 single point with band energies (4 atoms, 108 k-points, bands at 1 k-point): 20 s on 16 vCPUs (AMD EPYC).", "Our DFT code, r²SCAN DFPT Γ-point phonons, permittivity and Born charges with their ground state (4 atoms, 392 k-points, further k-points of its own for the field's response): 2.6 min on 4 vCPUs (Intel Xeon 6975P-C).", "pydefect, finite-size charge corrections, 12 runs: 2 s each on 4 vCPUs (Intel Xeon), summing to 24 s.", "Its runs, timed or not, include those on the perfect crystal, and the semilocal search for the defect's structures."]}}